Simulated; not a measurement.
{"formula": "C10H7BrClNO", "space_group": "P-1", "property": "orbital make-up of the electronic states", "method": {"name": "r²SCAN+rVV10, with Löwdin's projections of the states", "program": "our DFT code", "known_error": "In our tests on 61 crystals, our DFT code and VASP agreed within 0.05 eV on a centre and 1 point on a share nine times in ten, but another choice of orbitals often changes a share by 10 to 60% of itself, and typically moves a centre by 0.1 eV, or by 0.3 for an early metal's d and 0.7 for a metal's p."}, "notes": ["Our DFT code projects the states on free atoms' orbitals, made orthogonal by Löwdin's method, and our own script averages over energy, so counts and shares are approximate.", "A shell's centre is the mean energy of the middle 80% of its filled states, over all its element's atoms, and its marks are the means around their 10% and 90% points. Its count includes its share of the bonds, so a formally empty shell has one too.", "Energies are from the valence-band top, and states are counted down to −12 eV. A shell may have gaps between its marks, so its centre is a mean and needn't be a level. Weight in a distant band can pull a mark far out, and the centre too.", "The shares of the highest filled and the lowest empty state are means over any states that are degenerate with them. Those within 0.3 eV can differ, since a flatter band nearby can outweigh that state.", "The rest of the states lies in shells that aren't named, such as most elements' outer s, or in no orbital, as between the atoms.", "These states are calculated without spin–orbit coupling, which would split Br 4p.", "The remaining notes are on the crystal's structure and ground state.", "In a crystal of molecules, the gap in r²SCAN+rVV10 was typically 35 to 45% narrower than by G₀W₀ in our tests."], "caution": "Some of these results are doubtful; see the notes after them.", "values": {"filled_shells": {"C 2p": {"electrons_per_atom": 2.7, "centre_eV": -5.24, "lower_mark_eV": -9.8, "upper_mark_eV": -1.2}, "H 1s": {"electrons_per_atom": 0.7, "centre_eV": -6.14, "lower_mark_eV": -10.0, "upper_mark_eV": -3.5}, "O 2p": {"electrons_per_atom": 4.3, "centre_eV": -6.09, "lower_mark_eV": -10.5, "upper_mark_eV": -2.8}, "N 2p": {"electrons_per_atom": 3.5, "centre_eV": -3.56, "lower_mark_eV": -8.7, "upper_mark_eV": -1.4}, "Br 4p": {"electrons_per_atom": 5.1, "centre_eV": -2.16, "lower_mark_eV": -5.0, "upper_mark_eV": -1.3}, "Cl 3p": {"electrons_per_atom": 5.1, "centre_eV": -3.44, "lower_mark_eV": -6.7, "upper_mark_eV": -1.7}}, "shares_within_0.3_eV_of_the_valence_band_top_percent": {"C 2p": 75, "N 2p": 8, "Cl 3p": 7, "Br 4p": 6, "O 2p": 2, "H 1s": 1, "the rest": 1}, "shares_within_0.3_eV_of_the_conduction_band_bottom_percent": {"C 2p": 67, "Br 4p": 11, "O 2p": 8, "N 2p": 5, "Cl 3p": 2, "H 1s": 1, "the rest": 6}, "shares_of_the_highest_filled_state_percent": {"C 2p": 77, "N 2p": 8, "Br 4p": 6, "Cl 3p": 5, "O 2p": 2, "H 1s": 1, "the rest": 1}, "shares_of_the_lowest_empty_state_percent": {"C 2p": 68, "Br 4p": 10, "O 2p": 8, "N 2p": 5, "Cl 3p": 2, "the rest": 6}}, "structure": {"cell": {"a": 5.487, "b": 7.25, "c": 12.217, "alpha": 89.72, "beta": 98.19, "gamma": 99.35}, "sites": [["C", "2i", 0.016, 0.2398, 0.0294], ["C", "2i", 0.0591, 0.142, 0.2194], ["C", "2i", 0.0855, 0.8555, 0.8833], ["C", "2i", 0.1335, 0.7587, 0.078], ["C", "2i", 0.1559, 0.6082, 0.355], ["C", "2i", 0.2093, 0.693, 0.2516], ["C", "2i", 0.2628, 0.332, 0.0462], ["C", "2i", 0.3052, 0.2334, 0.2338], ["C", "2i", 0.408, 0.3301, 0.1485], ["C", "2i", 0.4182, 0.7892, 0.2169], ["H", "2i", 0.0155, 0.932, 0.7123], ["H", "2i", 0.0367, 0.4724, 0.3446], ["H", "2i", 0.2759, 0.9298, 0.8977], ["H", "2i", 0.3262, 0.6008, 0.411], ["H", "2i", 0.3414, 0.4018, 0.978], ["H", "2i", 0.3997, 0.1719, 0.7352], ["H", "2i", 0.4, 0.5997, 0.8378], ["O", "2i", 0.0239, 0.6733, 0.1623], ["N", "2i", 0.3682, 0.8293, 0.1071], ["Br", "2i", 0.0365, 0.2426, 0.5597], ["Cl", "2i", 0.4939, 0.2236, 0.3598]], "relaxed_in": "r²SCAN+rVV10", "starting_structure": "a measured one from the Crystallography Open Database"}, "ground_state": {"method": "r²SCAN+rVV10", "program": "our DFT code", "energy_above_hull_meV_per_atom": 314, "magnetic_order": "none"}, "notes_on_the_results": {"notes": ["What a shell has below the lowest energy that is counted, as in the 2s bands of N, O and F, is left out, so its count can be short. That limit may run through a band here, so the marks and centres of H 1s and O 2p may depend on it.", "The remaining notes are on the crystal's structure and ground state.", "Its volume ends 8% smaller than in the measured structure from which it began. The calculation leaves out thermal and zero-point expansion."]}, "run_times": {"this_property": ["Our DFT code, r²SCAN+rVV10 single point with density of states (42 atoms, 60 k-points, 440-point k-mesh for the density of states): 91 s on 16 vCPUs (AMD EPYC)."]}}